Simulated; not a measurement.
{"formula": "Ca3Cd3CoO8", "space_group": "R-3m", "property": "magnetic ground state among collinear orders", "method": {"name": "r²SCAN+U (U = 2.3 eV on Co)", "program": "dft", "known_error": "On oxides and halides with a U in our tests, it told rightly whether a magnet has a net moment or is an antiferromagnet in 158 of 184, missed measured ordered moments by 0.3 μB on average, and gave an order to 10 of 11 that really have none. Its competing phases and elements may have used any of our builds. Put on one zero, their energies agreed within 0.13 meV per atom in nine of ten, but about one magnetic run in fifty ended in another state."}, "notes": ["The moments are spins alone, and a site's is that within a sphere whose radius is about 0.4 of its atom's shortest bond.", "A label such as O2 counts that element's sites, in the structure's order.", "In our tests on oxides, the gap in r²SCAN with a U missed measured ones by 0.5 eV on average, and was about as often too wide as too narrow."], "caution": "Some of these results are doubtful; see the notes after them.", "structure": {"cell": {"a": 6.603, "c": 15.938}, "sites": [["Ca", "9d", 0.5, 0, 0.5], ["Cd", "9e", 0.5, 0, 0], ["Co", "3a", 0, 0, 0], ["O", "6c", 0, 0, 0.2492], ["O", "18h", 0.1394, 0.8606, 0.0694]], "relaxed_in": "r²SCAN+U (U = 2.3 eV on Co)", "starting_structure": "a calculated one from the Alexandria database"}, "values": {"magnetic_order": "antiferromagnetic", "kind_of_order_is_decided_in_this_method": true, "net_moment_μB_per_formula_unit": 0.0, "site_moments_μB": {"Co": [1.17, -1.17], "O2": [0.04, -0.04]}, "list_of_orders": [{"order": "the ground state's order (spins opposed in 2/3 of the Co–Co pairs at 6.54 Å)", "energy_meV_per_magnetic_atom": -0.6}, {"order": "spins opposed in 1/3 of the Co–Co pairs at 6.54 Å", "energy_meV_per_magnetic_atom": -0.5}, {"order": "parallel spins", "energy_meV_per_magnetic_atom": 0}, {"order": "spins opposed in all of the Co–Co pairs at 6.54 Å", "energy_meV_per_magnetic_atom": 0.0}]}, "ground_state": {"method": "r²SCAN+U", "program": "dft", "energy_above_hull_meV_per_atom": 55}, "notes_on_the_results": {"notes": ["By their coarse meshes of k-points, the list's energies can be several meV off.", "The lowest orders that were compared lie within 1 meV per magnetic atom of each other, so in this method the crystal would order only below about 10 K, if at all, unless other pairs of spins couple more strongly.", "Spins are opposed in 2/3 of the Co–Co pairs at 6.54 Å and in 2/3 at 6.60 Å. The spins form alternating (012) layers, 4.6 Å apart. With its spins parallel, the net moment is 1.00 μB per formula unit, which counts the spin outside the spheres too.", "This is the lowest state found from nine collinear starts. The list's distances and energies, per Co, are from rougher runs with fewer k-points, on the structure relaxed from parallel spins. With the full k-points, and relaxed only where that promised a gain, this state lies 0.6 meV per Co below parallel spins. Relaxing this order promised next to no gain, so its structure is the one to which the parallel start relaxed. The list leaves out the state without moments, which lies at +720.", "The electrons with a U may settle in several states, and this is the lowest that a search found in this cell. A run that starts from free atoms' orbitals, with high parallel spins, ends instead in a metal with moments of 2.6 μB. That lies 45 meV per atom above the lowest state that a search of the orbitals finds, with both on a starting guess that a learned potential had relaxed and DFT hadn't."]}}